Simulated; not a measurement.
{"formula": "V3Ni", "space_group": "Pm-3n", "property": "phonon spectrum", "method": {"name": "harmonic phonons by finite displacements in r²SCAN", "program": "The DFT code for the forces and phonopy 4.13 for the interpolation, with our own scripts for the force constants and sums", "known_error": "Our tests against measurement had no spectrum whose electrons changed their state."}, "caution": "Some of these results are doubtful; see the notes after them.", "values": {"has_imaginary_modes": null, "highest_frequency_cm-1": null, "mean_frequency_cm-1": null, "zero_point_energy_meV_per_atom": null, "vibrational_entropy_J_per_K_mol_atoms": null, "isochoric_heat_capacity_J_per_K_mol_atoms": null}, "structure": {"cell": {"a": 4.641}, "sites": [["V", "6c", 0.25, 0, 0.5], ["Ni", "2a", 0, 0, 0]], "relaxed_in": "r²SCAN", "starting_structure": "a calculated one from the Materials Project"}, "ground_state": {"method": "r²SCAN", "program": "dft", "energy_above_hull_meV_per_atom": 0, "magnetic_order": "antiferromagnetic"}, "notes_on_the_results": {"notes": ["The spectrum isn't settled, since shifts of the atoms by about 0.003 Å changed the energy or the moments by more than harmonic forces allow.", "So the following numbers, which the forces give all the same, don't count as values. They may be far off, and show neither that the crystal is stable nor that it would distort. They were found by frozen waves at 6 distinct wavevectors, interpolated by phonopy from a superlattice that is at least 9 Å across. Its magnetic state has less symmetry than its space group, as has any distortion that comes with it, which can split modes, and where it makes two kinds of one named point, the softer is listed. The lowest mode is 125i cm⁻¹ at Γ.", "At Γ the 21 optical modes run from 125i to 350 cm⁻¹. No mode elsewhere is higher.", "On the zone's boundary, where a wave doubles the cell, the lowest mode at each point is 114 cm⁻¹ at X, 125 cm⁻¹ at M and 168 cm⁻¹ at R.", "With every imaginary mode, which is 0.2% of all, taken as a real one of the same size, the sums over the zone give a mean frequency of 211 cm⁻¹, a zero-point energy of 39.2 meV per atom, and at 298 K an entropy of 26.8 and a heat capacity of 22.8 J/(K·mol of atoms).", "The remaining notes are on the crystal's structure and ground state.", "DFT often gives a metal weak moments that the real one lacks, so this one's may not be real."]}, "run_times": {"this_property": ["r²SCAN single point, 19 runs (spin-polarised): from 2.1 min (8 atoms, 864 k-points) to 8.9 min (16 atoms, 432 k-points) on 16 vCPUs, summing to 95 min.", "r²SCAN single point, 21 runs (spin-polarised): from 2.6 min (8 atoms, 864 k-points) to 43 min (16 atoms, 432 k-points) on 32 vCPUs, summing to 6.1 h.", "r²SCAN single point, with its SCF unconverged, 30 runs (spin-polarised): from 8.9 min (8 atoms, 864 k-points) to 56 min (16 atoms, 432 k-points) on 16 vCPUs, summing to 11 h.", "phonopy, phonon spectrum and thermal properties from given force constants (8 atoms): 1 s on 4 vCPUs (AMD EPYC).", "Together these used 395 vCPU-hours."]}}